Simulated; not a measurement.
{"formula": "Ag3CrO4F", "space_group": "P-43m", "property": "infrared spectrum", "method": {"name": "r²SCAN, from the harmonic vibrations at Γ and the Born charges", "program": "dft", "known_error": "In our tests of r²SCAN on 200 measured infrared and Raman lines of 41 crystals, half of the frequencies were within 1.6% and nine in ten within 7%, soft ones worst, but no intensity was compared with a measurement."}, "notes": ["By symmetry, the optical modes are A1 + E, seen in Raman spectra alone; 5T2, seen in both Raman and infrared spectra; and 2T1, seen in neither.", "Only a few kinds of bond are examined in naming a mode's motion, so it may also stretch others.", "The lines are at their harmonic, transverse frequencies. Stability away from Γ wasn't calculated. Intensities are areas, averaged over directions and for a mole of the formula as it's written. A relative one has the largest as 100, and is null where symmetry forbids the line. Only the main shares of the kinetic energy are given.", "The remaining notes are on the crystal's structure and ground state.", "The gap in r²SCAN is typically 20 to 30% too narrow, by our tests."], "values": {"infrared_active_lines": 5, "strongest_line_cm-1": 865, "its_intensity_km_per_mol": 3916, "total_intensity_km_per_mol": 4710, "highest_polar_longitudinal_frequency_cm-1": 919, "lines": [{"frequency_cm-1": 33, "symmetry": "T1", "relative_intensity": null, "raman_active": false, "kinetic_energy": "Ag 87%"}, {"frequency_cm-1": 67, "symmetry": "T2", "relative_intensity": 0, "raman_active": true, "kinetic_energy": "Ag 91%"}, {"frequency_cm-1": 128, "symmetry": "T2", "relative_intensity": 11, "raman_active": true, "kinetic_energy": "Ag 32%, O 32%, Cr 27%", "motion": "shifts CrO₄ groups"}, {"frequency_cm-1": 179, "symmetry": "T1", "relative_intensity": null, "raman_active": false, "kinetic_energy": "O 87%", "motion": "turns CrO₄ groups"}, {"frequency_cm-1": 199, "symmetry": "T2", "relative_intensity": 8, "raman_active": true, "kinetic_energy": "F 80%"}, {"frequency_cm-1": 354, "symmetry": "E", "relative_intensity": null, "raman_active": true, "kinetic_energy": "O 100%", "motion": "bends CrO₄ groups"}, {"frequency_cm-1": 367, "symmetry": "T2", "relative_intensity": 1, "raman_active": true, "kinetic_energy": "O 73%, Cr 23%", "motion": "bends CrO₄ groups"}, {"frequency_cm-1": 855, "symmetry": "A1", "relative_intensity": null, "raman_active": true, "kinetic_energy": "O 100%", "motion": "stretches Cr–O symmetrically"}, {"frequency_cm-1": 865, "symmetry": "T2", "relative_intensity": 100, "raman_active": true, "kinetic_energy": "O 67%, Cr 33%", "motion": "stretches Cr–O antisymmetrically"}]}, "structure": {"cell": {"a": 5.033}, "sites": [["Ag", "3c", 0, 0.5, 0.5], ["Cr", "1a", 0, 0, 0], ["O", "4e", 0.1896, 0.1896, 0.1896], ["F", "1b", 0.5, 0.5, 0.5]], "relaxed_in": "r²SCAN", "starting_structure": "a calculated one, made by putting other elements into a structure from the Materials Project or the Crystallography Open Database and relaxing it with the learned potential PET-OMat"}, "ground_state": {"method": "r²SCAN", "program": "dft", "energy_above_hull_meV_per_atom": 12, "magnetic_order": "none"}, "notes_on_the_results": {"notes": ["The Born charges, as means over directions and each element's atoms, are 1.26 for Ag, 4.10 for Cr, −1.57 for O and −1.60 for F. A line's dipole needn't follow from the mean Born charges, since their principal values run from −3.55 to −0.58 for O. A flat surface's strongest phonon polariton, at which the permittivity is −1, lies at 911 cm⁻¹."]}, "run_times": {"this_property": ["r²SCAN DFPT Γ-point phonons, permittivity and Born charges with their ground state (9 atoms, 108 k-points, further k-points of its own for the field's response): 50 s on 4 vCPUs (AMD EPYC)."]}}